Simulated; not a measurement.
{"formula": "InGaS3", "space_group": "Cmc2_1", "property": "large polarons", "method": {"name": "r²SCAN+rVV10, by Fröhlich's model and Feynman's solution of it, from the band masses, the Born charges and the vibrations at Γ, with the response to a field in r²SCAN", "program": "dft", "known_error": "In our tests on six simple semiconductors and halides, the electrons' coupling lay within 20% of the value that follows from measurements in five (listed by Devreese, arXiv:cond-mat/0004497) and was half of it in CuCl (whose measured phonon we took from memory), and holes, edges of d or f bands and compounds of Pb, Bi or Po weren't tested."}, "notes": ["Spin–orbit coupling is left out. Where the edge is made of the p, d or f levels of In, it can change a mass severalfold, and the other values change with the mass.", "Masses are in electron masses, at the polar phonons' energy from each band edge, and α is the Fröhlich coupling. The model leaves out short-range forces, which can trap a carrier whatever its α.", "Here k is in the reciprocal vectors of the cell that is given.", "The remaining notes are on the crystal's structure and ground state.", "The gap in r²SCAN+rVV10 is typically 20 to 30% too narrow, by our tests."], "structure": {"cell": {"a": 3.763, "b": 19.235, "c": 6.158}, "sites": [["In", "4a", 0, 0.1667, 0], ["Ga", "4a", 0, 0.3855, 0.0555], ["S", "4a", 0, 0.0646, 0.7064], ["S", "4a", 0, 0.2797, 0.2403], ["S", "4a", 0, 0.3969, 0.6948]], "relaxed_in": "r²SCAN+rVV10", "starting_structure": "a calculated one from the Materials Project"}, "values": {"electron_frohlich_coupling": 0.66, "electron_polaron_binding_meV": 25, "electron_polaron_mass_m_e": 0.27, "hole_frohlich_coupling": 1.44, "hole_polaron_binding_meV": 55, "hole_polaron_mass_m_e": 1.2, "mean_longitudinal_polar_phonon_meV": 37}, "ground_state": {"method": "r²SCAN+rVV10", "program": "dft", "energy_above_hull_meV_per_atom": 0, "magnetic_order": "none"}, "notes_on_the_results": {"notes": ["ε∞ is 5.96 and ε₀ is 10.4, and 1/ε∞ − 1/ε₀, as a mean over directions, is 0.0696. The longitudinal polar modes that screen most lie between 22 and 51 meV.", "Electrons, at Γ: the conductivity mass is 0.24, and α uses ⟨√m⟩² = 0.24. Summed over the polar modes, α is 0.66, and with a mean phonon of 37 meV the length √(ħ/2mω) is 20.6 Å. The polaron is bound by 24.8 meV, and its mass is 0.27.", "Holes, at a point near k = (0.17, 0.5, 0): the conductivity mass is 0.84, and α uses ⟨√m⟩² = 1.1. Summed over the polar modes, α is 1.44, and with a mean phonon of 37 meV the length √(ħ/2mω) is 9.6 Å. The polaron is bound by 54.7 meV, and its mass is 1.2. With the band's anisotropy, the coupling is taken to add to the polaron's mass as α = 1.89 would in a round band. By direction and band, the masses run from about 0.36 to 3.5 or more, so one mass stands for them only roughly."]}, "run_times": {"this_property": ["r²SCAN+rVV10 finite-difference Γ-point phonons with their ground state (10 atoms, 60 k-points): 2.9 min on 16 vCPUs (AMD EPYC).", "r²SCAN DFPT permittivity and Born charges with their ground state (10 atoms, 60 k-points, 120-point k-mesh for the field's response in a reduced basis): 2.2 min on 16 vCPUs (Intel Xeon).", "r²SCAN+rVV10 single point with band energies, 2 runs (10 atoms, 40 k-points): 10 s (bands at 1 k-point) and 21 s (bands at 56 k-points) on 4 vCPUs (AMD EPYC).", "r²SCAN+rVV10 single point with band energies (10 atoms, 40 k-points, bands at 197 k-points): 45 s on 16 vCPUs (Intel Xeon).", "Together these used 96 vCPU-minutes."]}}